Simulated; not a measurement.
{"formula": "TiNbO4", "space_group": "Cm", "property": "altermagnetism and spin splitting", "method": {"name": "r²SCAN+U (U = 1.4 eV on Ti)", "program": "dft", "known_error": "Its classing of a given order agreed with a second analysis for all 137 antiferromagnets in our tests, so it is as sure as the calculated order and structure."}, "notes": ["These values belong to the calculated collinear order, which may well not be the real one, and another order would have others.", "The remaining notes are on the crystal's structure and ground state.", "r²SCAN+U can choose the wrong magnetic order, or give one to a crystal that really has none.", "A U can give moments to a compound with one d electron that really has none, as it does the metal SrVO₃, and VO₂, whose ions really pair."], "caution": "The crystal's structure or ground state is in some doubt; see the notes after the results.", "values": {"is_altermagnet": false, "largest_spin_moment_within_a_sphere_μB": 0.59}, "structure": {"cell": {"a": 9.013, "b": 6.693, "c": 7.34, "beta": 114.04}, "sites": [["Ti", "2a", 0, 0, 0], ["Ti", "2a", 0.0253, 0, 0.5323], ["Ti", "2a", 0.3361, 0, 0.8514], ["Nb", "2a", 0.3507, 0, 0.3555], ["Nb", "2a", 0.6659, 0, 0.6626], ["Nb", "2a", 0.68, 0, 0.1699], ["O", "2a", 0.1009, 0, 0.8149], ["O", "2a", 0.2364, 0, 0.544], ["O", "2a", 0.4452, 0, 0.1577], ["O", "2a", 0.5768, 0, 0.8822], ["O", "2a", 0.7672, 0, 0.4767], ["O", "2a", 0.9038, 0, 0.2194], ["O", "4b", -0.0061, 0.2832, 0.5157], ["O", "4b", 0.1651, 0.1996, 0.1744], ["O", "4b", 0.3421, 0.3012, 0.8527]], "relaxed_in": "r²SCAN+U (U = 1.4 eV on Ti)", "starting_structure": "a calculated one from the Alexandria database"}, "ground_state": {"method": "r²SCAN+U", "program": "dft", "energy_above_hull_meV_per_atom": 24, "magnetic_order": "antiferromagnetic"}, "notes_on_the_results": {"notes": ["In the calculated order, spins are opposed in half of the Ti3–Ti3 pairs at 5.61 Å and in all at 6.69 Å. An element's sites are numbered as they come in the structure. The real crystal's pattern can be another.", "It isn't an altermagnet, since a translation takes one spin's atoms to the other's, which makes the two spins' bands the same at every k-point. None of the orders that were searched is one.", "The remaining notes are on the crystal's structure and ground state.", "The crystal lies 24 meV per atom above another structure of this formula, one from Alexandria in space group C2/m."]}}